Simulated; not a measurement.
{"material": "amorphous SiO₂/largely crystalline HfO₂ with an oxide layer of 50% B and 50% Pa, at 3.6×10¹⁴ cations/cm²", "family": "thinner and thicker dipole layers between amorphous silica and largely crystalline hafnia", "design": {"dopant": "Pa", "codopant": "B", "share": 50, "cations": 4}, "added_cations_1e14_per_cm2": {"B": 1.81, "Pa": 1.81}, "method": "Learned potentials made this structure. NEP89 quenched the two films, and PET-MAD relaxed them, and then, with every mass set to 25 u, melted the middle of the stack at 5000 K, held it at 3200 K for 4.5 ps, cooled it to 1400 K in 9 ps and then to 100 K, and relaxed it. r²SCAN at 500 eV (PAW, Γ point, dipole correction) then relaxed it for up to 12 steps, towards 0.12 eV/Å. Atoms tagged 0 stayed where the potentials put them, and those tagged 2 moved as one body. The undoped stacks' and crystalline oxides' values were calculated beforehand in the DFT code, with the same PAW files. A threshold shift is the vacuum step of a blank, which is the same stack with a layer of HfO₂, less this stack's. The blank's layer has as many cations as this one. What HSE06 adds to the blank is taken from a blank with eight. No cell was tested for whether bonds still join the silica to the hafnia.", "check_against_measurements": "At this dose the method failed its check. With La, Al and Y, mean shifts from the blank were 0.165 V off, where predicting no shift gives 0.166, though the three came out in the measured order. From the stack with no layer, which wasn't the check's zero, they were 0.05 V off. The measured values were interpolated or scaled from other doses, and the other elements and quantities are unchecked at this one. No measured shift was compared for B. No measured shift was compared for Pa.", "limits": "There is no silicon channel, gate metal or fixed charge, and the layer was put at the interface by hand. The potentials have no explicit long-range electrostatics. PET-MAD's energies favour large dipoles more than r²SCAN's do, so it probably exaggerates differences between layers. The slab's free faces can set its gap. The melt's height is fixed by an assumed volume for each oxide, which the added thickness mostly repeats.", "note": "This is one small glass. Its step scatters from glass to glass by 0.6 to 1.2 V, depending on the layer, so only the mean of many is a prediction. A state's shares are as the DFT code divides it among the atoms, and another division would give other shares.", "zero_of_the_shifts": "The blank only adds HfO₂ to HfO₂, which should shift nothing, yet its vacuum step lies 0.21 ± 0.05 V from that of the stack with no layer, for an unknown cause. So the zero of these shifts is unsure by about that much, and those from the blank were mostly more negative than the measured ones.", "threshold_shift_of_all_cells_V": {"mean": -0.231, "standard_error": 0.065, "cells": 126, "mean_from_the_stack_with_no_layer": -0.014}, "r2SCAN": {"vacuum_step_hafnia_less_silica_eV": -2.329, "slab_gap_eV": 3.521, "highest_filled_state_shares": {"O": 0.93, "Si": 0.04, "Hf": 0.0, "Pa": 0.02, "B": 0.0}, "lowest_empty_state_shares": {"O": 0.1, "Si": 0.0, "Hf": 0.01, "Pa": 0.89, "B": 0.0}, "threshold_shift_V": 0.915, "largest_force_left_eV_per_angstrom": 0.099, "dopants": {"B": {"effective_coordination_number": 2.96, "oxygen_bond_angstrom": 1.363, "share_of_its_oxygens_on_Si": 0.17, "share_of_its_oxygens_on_Hf": 0.83}, "Pa": {"effective_coordination_number": 4.73, "oxygen_bond_angstrom": 2.11, "share_of_its_oxygens_on_Si": 0.56, "share_of_its_oxygens_on_Hf": 0.33}}, "Si_O_Si_bridges": 41, "oxygens_on_one_Si": 14, "O_O_bonds": 0}, "structure_from_the_learned_potentials": {"cell_angstrom": [10.5, 10.5, 28.0], "elements": "O O O O O Si Si Si Si O Si Si O O O O O O O O Si Si O O Si Si O O O O Si O O Si Si O O Si O O Si Si Si Si O Si O O O O O O Si Si O O O Si O O O O O Si O O O O O Si O O Hf O Hf Hf Hf Hf O O O O O O O O O O O Hf O O O O O O O O O O O O O O Hf Hf Hf O O O O O Hf Hf Hf O O O O O Hf Hf Hf Hf Hf Hf O Hf O Hf Hf O O O O O Hf Hf O O Hf O O O O O Pa B O O O O Pa B O O", "tags": "011010011110010011100101011000111100001111111011100001110000000000111001221111211121211221222121121212211212212121211212122122221122111121222112111111111111", "positions_angstrom": [[1.5, 6.109, 8.632], [10.481, 2.455, 11.37], [0.917, 0.055, 11.625], [9.453, 1.032, 5.305], [8.184, 8.037, 11.153], [4.208, 8.184, 6.31], [9.647, 2.476, 6.1], [7.028, 6.88, 11.222], [9.784, 7.732, 11.044], [4.362, 10.138, 11.107], [7.326, 4.474, 9.609], [3.072, 6.487, 8.498], [7.533, 4.379, 8.001], [1.023, 3.455, 15.167], [8.498, 3.562, 5.686], [2.8, 2.696, 7.624], [1.886, 1.47, 9.725], [9.264, 4.014, 13.114], [5.592, 7.531, 11.646], [9.347, 2.106, 7.663], [7.524, 4.675, 6.415], [9.095, 3.221, 11.727], [7.769, 8.031, 7.744], [2.969, 4.777, 14.665], [6.704, 9.218, 7.774], [0.206, 7.003, 8.976], [6.875, 6.018, 9.852], [3.265, 4.152, 5.54], [8.193, 6.123, 6.03], [9.105, 8.671, 5.504], [5.416, 6.265, 17.851], [3.047, 2.446, 14.53], [9.627, 0.66, 9.723], [4.676, 0.349, 12.548], [9.963, 10.041, 5.816], [0.976, 9.902, 5.297], [5.645, 8.907, 6.588], [2.952, 1.328, 8.489], [6.55, 0.856, 10.306], [6.558, 5.635, 16.886], [4.34, 5.347, 13.99], [4.07, 6.9, 11.524], [0.482, 1.156, 10.536], [6.408, 2.19, 11.226], [9.879, 6.292, 10.202], [2.338, 2.895, 6.067], [3.038, 7.946, 12.177], [3.668, 6.634, 9.99], [6.182, 3.464, 10.231], [3.351, 7.867, 7.663], [0.69, 3.065, 5.935], [9.98, 10.101, 7.438], [4.397, 5.188, 6.178], [5.31, 10.444, 9.848], [5.874, 9.11, 9.158], [4.496, 6.849, 14.634], [5.934, 4.643, 5.975], [2.359, 10.478, 5.912], [3.961, 5.355, 7.746], [3.424, 9.337, 5.49], [2.252, 0.192, 7.544], [2.692, 1.472, 5.317], [4.458, 0.77, 8.752], [8.807, 7.499, 6.637], [10.143, 7.243, 7.5], [4.354, 6.725, 5.563], [0.222, 8.427, 9.821], [8.678, 4.007, 10.362], [5.878, 10.095, 13.323], [9.003, 0.622, 8.22], [7.481, 0.161, 7.79], [4.076, 5.527, 12.387], [3.932, 5.002, 22.274], [5.082, 3.251, 22.699], [8.079, 8.534, 18.413], [2.947, 0.739, 15.386], [10.213, 6.549, 16.491], [0.085, 10.292, 17.424], [10.331, 3.261, 22.703], [1.44, 10.28, 19.044], [1.988, 9.154, 16.948], [9.204, 10.224, 18.835], [2.639, 3.259, 22.65], [0.918, 5.062, 17.274], [5.402, 5.002, 20.885], [9.496, 1.405, 16.904], [9.347, 3.311, 18.648], [5.401, 8.504, 20.883], [10.328, 10.26, 22.698], [7.946, 4.851, 18.378], [7.886, 10.258, 22.648], [7.928, 8.508, 20.691], [5.402, 1.506, 20.88], [7.359, 7.404, 14.369], [2.637, 10.256, 22.646], [9.543, 6.277, 14.714], [4.456, 7.591, 17.673], [2.681, 1.511, 20.691], [6.817, 8.944, 16.854], [2.679, 8.51, 20.686], [4.3, 5.107, 18.115], [5.079, 10.255, 22.696], [5.076, 6.753, 22.698], [4.021, 1.546, 17.066], [1.628, 9.158, 12.718], [1.267, 10.261, 21.173], [2.734, 1.358, 18.562], [7.93, 5.007, 20.693], [10.327, 6.757, 22.699], [5.128, 1.89, 12.206], [7.885, 6.761, 22.649], [6.494, 6.712, 19.054], [6.52, 3.255, 21.173], [5.574, 0.091, 17.438], [1.27, 3.261, 21.175], [4.04, 10.243, 18.853], [6.84, 1.473, 17.077], [7.931, 1.51, 20.692], [6.739, 10.233, 19.089], [7.889, 3.258, 22.65], [2.423, 5.053, 18.58], [3.929, 8.504, 22.271], [9.18, 8.508, 22.276], [8.104, 1.625, 18.564], [6.516, 6.754, 21.174], [9.183, 5.007, 22.277], [2.635, 6.76, 22.642], [3.935, 1.504, 22.274], [1.78, 6.893, 19.035], [10.496, 3.218, 16.84], [6.518, 10.256, 21.173], [0.151, 8.51, 20.886], [1.778, 3.159, 18.937], [6.812, 3.283, 19.073], [3.296, 0.118, 13.379], [5.739, 4.559, 14.236], [9.183, 1.51, 22.278], [2.989, 8.547, 18.623], [0.153, 1.513, 20.887], [2.68, 5.004, 20.689], [1.265, 6.758, 21.17], [1.398, 7.296, 15.612], [1.506, 1.298, 16.87], [0.151, 5.009, 20.884], [0.056, 7.982, 12.421], [9.684, 8.591, 16.879], [5.825, 8.492, 14.762], [2.321, 3.579, 14.76], [1.494, 9.586, 14.778], [7.436, 5.788, 12.323], [7.786, 2.276, 12.052], [8.937, 4.499, 16.475], [7.849, 5.157, 14.289], [1.65, 8.574, 15.722], [9.003, 6.641, 18.271], [4.464, 9.9, 15.779]]}, "structure_after_r2SCAN": {"cell_angstrom": [10.5, 10.5, 28.0], "elements": "O O O O O Si Si Si Si O Si Si O O O O O O O O Si Si O O Si Si O O O O Si O O Si Si O O Si O O Si Si Si Si O Si O O O O O O Si Si O O O Si O O O O O Si O O O O O Si O O Hf O Hf Hf Hf Hf O O O O O O O O O O O Hf O O O O O O O O O O O O O O Hf Hf Hf O O O O O Hf Hf Hf O O O O O Hf Hf Hf Hf Hf Hf O Hf O Hf Hf O O O O O Hf Hf O O Hf O O O O O Pa B O O O O Pa B O O", "tags": "011010011110010011100101011000111100001111111011100001110000000000111001221111211121211221222121121212211212212121211212122122221122111121222112111111111111", "positions_angstrom": [[1.5, 6.109, 8.632], [10.501, 2.493, 11.368], [0.918, 0.102, 11.655], [9.453, 1.032, 5.305], [8.201, 8.081, 11.127], [4.208, 8.184, 6.31], [9.647, 2.476, 6.1], [7.041, 6.926, 11.211], [9.809, 7.784, 11.028], [4.392, 10.189, 11.132], [7.341, 4.495, 9.605], [3.072, 6.487, 8.498], [7.533, 4.379, 8.001], [1.021, 3.638, 15.29], [8.498, 3.562, 5.686], [2.8, 2.696, 7.624], [1.888, 1.476, 9.726], [9.267, 4.089, 13.113], [5.592, 7.562, 11.598], [9.347, 2.106, 7.663], [7.524, 4.675, 6.415], [9.127, 3.27, 11.721], [7.769, 8.031, 7.744], [2.999, 4.89, 14.777], [6.704, 9.218, 7.774], [0.217, 7.02, 8.974], [6.906, 6.039, 9.858], [3.265, 4.152, 5.54], [8.193, 6.123, 6.03], [9.105, 8.671, 5.504], [5.412, 6.449, 17.945], [2.965, 2.55, 14.54], [9.632, 0.676, 9.729], [4.707, 0.375, 12.578], [9.963, 10.041, 5.816], [0.976, 9.902, 5.297], [5.645, 8.907, 6.588], [2.952, 1.328, 8.489], [6.566, 0.886, 10.308], [6.542, 5.808, 16.983], [4.323, 5.514, 14.057], [4.059, 6.969, 11.513], [0.487, 1.183, 10.534], [6.444, 2.211, 11.238], [9.91, 6.324, 10.228], [2.338, 2.895, 6.067], [3.03, 8.048, 12.136], [3.657, 6.632, 9.998], [6.208, 3.493, 10.258], [3.351, 7.867, 7.663], [0.69, 3.065, 5.935], [9.98, 10.101, 7.438], [4.397, 5.188, 6.178], [5.324, 10.468, 9.851], [5.886, 9.128, 9.171], [4.418, 7.033, 14.684], [5.934, 4.643, 5.975], [2.359, 10.478, 5.912], [3.961, 5.355, 7.746], [3.424, 9.337, 5.49], [2.252, 0.192, 7.544], [2.692, 1.472, 5.317], [4.458, 0.77, 8.752], [8.807, 7.499, 6.637], [10.143, 7.243, 7.5], [4.354, 6.725, 5.563], [0.237, 8.462, 9.797], [8.701, 4.047, 10.357], [5.88, 10.08, 13.367], [9.003, 0.622, 8.22], [7.481, 0.161, 7.79], [4.028, 5.648, 12.46], [3.936, 5.185, 22.362], [5.086, 3.434, 22.787], [8.091, 8.715, 18.5], [2.954, 0.86, 15.424], [10.177, 6.706, 16.555], [0.088, 10.459, 17.502], [10.336, 3.444, 22.791], [1.45, 10.453, 19.12], [2.005, 9.308, 17.011], [9.221, 10.393, 18.926], [2.644, 3.442, 22.738], [0.912, 5.265, 17.38], [5.406, 5.186, 20.973], [9.514, 1.596, 17.038], [9.346, 3.506, 18.76], [5.405, 8.687, 20.971], [10.332, 10.443, 22.786], [7.942, 5.025, 18.458], [7.89, 10.442, 22.736], [7.932, 8.691, 20.779], [5.407, 1.689, 20.968], [7.2, 7.353, 14.465], [2.641, 10.439, 22.734], [9.474, 6.443, 14.794], [4.461, 7.783, 17.747], [2.685, 1.694, 20.778], [6.834, 9.117, 16.943], [2.683, 8.693, 20.774], [4.292, 5.302, 18.233], [5.083, 10.438, 22.783], [5.08, 6.936, 22.786], [4.019, 1.694, 17.112], [1.628, 9.224, 12.756], [1.271, 10.444, 21.26], [2.739, 1.535, 18.619], [7.934, 5.19, 20.781], [10.332, 6.94, 22.787], [5.2, 1.908, 12.261], [7.889, 6.944, 22.737], [6.48, 6.902, 19.147], [6.524, 3.438, 21.261], [5.582, 0.269, 17.52], [1.274, 3.444, 21.263], [4.043, 10.424, 18.929], [6.852, 1.647, 17.161], [7.936, 1.693, 20.78], [6.748, 10.418, 19.172], [7.893, 3.441, 22.738], [2.417, 5.241, 18.673], [3.934, 8.687, 22.359], [9.184, 8.691, 22.364], [8.112, 1.803, 18.65], [6.52, 6.938, 21.262], [9.187, 5.19, 22.365], [2.64, 6.943, 22.73], [3.939, 1.688, 22.362], [1.792, 7.08, 19.127], [10.526, 3.403, 16.976], [6.522, 10.439, 21.261], [0.155, 8.693, 20.974], [1.758, 3.332, 18.987], [6.806, 3.462, 19.16], [3.331, 0.184, 13.43], [5.744, 4.761, 14.307], [9.188, 1.693, 22.366], [2.983, 8.733, 18.706], [0.157, 1.696, 20.975], [2.685, 5.188, 20.776], [1.269, 6.942, 21.258], [1.353, 7.451, 15.696], [1.521, 1.436, 16.928], [0.155, 5.192, 20.972], [0.074, 8.04, 12.415], [9.685, 8.755, 16.972], [5.81, 8.598, 14.9], [2.308, 3.715, 14.833], [1.492, 9.721, 14.831], [7.473, 5.869, 12.351], [7.829, 2.314, 12.053], [8.949, 4.67, 16.566], [7.878, 5.228, 14.29], [1.636, 8.727, 15.793], [8.992, 6.816, 18.367], [4.532, 10.075, 15.828]]}, "run_times": ["melt and quench of 2 cells with the learned potential PET-MAD, 64 runs (156 atoms): 2,902 to 4,770 s each on 4 vCPUs (AMD EPYC).", "r²SCAN relaxation, 127 runs (156 atoms): 248 to 3,036 s each on 16 vCPUs (AMD EPYC, Intel Xeon).", "HSE06 single point, 4 runs (156 atoms): 382 to 562 s each on 16 vCPUs (AMD EPYC)."]}